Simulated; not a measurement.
{"formula": "YCuO3", "space_group": "Pbcm", "property": "core-level shift in X-ray photoemission", "of": {"line": "Y 3d", "reference": "yttrium, in space group 194"}, "method": {"name": "r²SCAN without spin–orbit coupling, with a core electron taken out of one atom in a supercell of 80 atoms, and the valence electrons relaxed (ΔSCF). Our own script subtracts the reference crystal's result", "program": "VASP 6.6.1, with our DFT code and pydefect 0.10.1 for a charged supercell's images", "known_error": "In our tests on 16 lines of oxides with a gap, 11 shifts were 0.4 to 1.5 eV above the measured ones, by 1.1 on average, and the others, which were Ti's and those of the narrow-gap Bi₂O₂Se, were up to 0.8 below them."}, "notes": ["The hole leaves the supercell charged. The screening part includes a correction of +0.32 eV for its periodic images, with the electrons' permittivity of 4.9 to 8.3 that our DFT code gives in r²SCAN.", "Counted from the valence band's top, as the known error's measurements of such crystals are too, a shift tells as much of that top as of the atom's charge. Counted from the Fermi level, as most spectra are, the line would lie higher by up to that top's real distance from the conduction band. The top is r²SCAN's, whose error differs between kinds of state, so a small shift between two crystals with unlike tops may be the functional's.", "A positive shift is a higher binding energy than the reference's. The initial-state part is from the level's depth in the ground state, and the screening part is positive where the hole is screened less well than in the reference. Satellites, vibrations and surfaces are left out.", "The level's depth is from the crystal's own cell, and the screening part from two runs of the supercell with the same settings, with the hole and without. There the hole's atom is a species of its own, and the others may have softer PAW files.", "The reference was calculated at its measured structure.", "The remaining notes are on the crystal's structure and ground state.", "In our tests on oxides and fluorides of Cu or Ag that is beyond divalent, the gap in r²SCAN was typically 45 to 65% narrower than HSE06's, which may itself be too wide."], "caution": "The crystal's structure or ground state is in some doubt; see the notes after the results.", "structure": {"cell": {"a": 3.749, "b": 12.207, "c": 5.274}, "sites": [["Y", "4d", 0.2442, 0.0823, 0.25], ["Cu", "4d", 0.4153, 0.8266, 0.25], ["O", "4c", 0.3449, 0.25, 0], ["O", "8e", 0.2454, 0.5814, 0.5114]], "relaxed_in": "r²SCAN", "starting_structure": "a calculated one from the Alexandria database"}, "values": {"binding_energy_from_the_valence_band_top_eV": 154.93, "binding_energy_shift_eV": -0.87, "initial_state_part_eV": -3.0, "screening_part_eV": 2.13, "counted_from": "the valence band's top", "reference_counted_from": "the Fermi level"}, "ground_state": {"method": "r²SCAN", "program": "our DFT code", "energy_above_hull_meV_per_atom": 8, "magnetic_order": "none"}, "notes_on_the_results": {"notes": ["The remaining notes are on the crystal's structure and ground state.", "Only estimates put some other structures of this formula higher, so one may still be lower. They rest partly on a stored DFT result in our DFT code's r²SCAN+rVV10, shifted by a fit to the scale of our DFT code's r²SCAN, and partly on structures that a learned potential relaxed, and DFT didn't."]}, "run_times": {"this_property": ["Our DFT code, r²SCAN DFPT permittivity and Born charges with their ground state (20 atoms, 80 k-points, further k-points of its own for the field's response): 21 s on 16 vCPUs (Intel Xeon).", "pydefect, image-charge correction: 2 s on 4 vCPUs (Intel Xeon).", "Its runs, timed or not, include those on its reference."]}}